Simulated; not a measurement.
{"formula": "RbCe2Cl6", "space_group": "C2/c", "property": "magnetic ground state among collinear orders", "method": {"name": "r²SCAN+U (U = 1 eV on Ce)", "program": "dft", "known_error": "On oxides and halides of Ce and uranium we have tested it on only two measured magnets, which are too few to give its error."}, "notes": ["The moments are spins alone, and a site's is that within a sphere whose radius is about 0.4 of its atom's shortest bond.", "In our tests on UO₂, CeO₂ and CeF₃, the gap in r²SCAN+U was about 1 to 3 eV too narrow (against the measured gaps in Chen and Kaltsoyannis, J. Phys. Chem. C 126, 11426, 2022; Lukens et al., Chemical Science, 2023; and Itoh et al., Journal of Luminescence, 2009)."], "caution": "Some of these results are doubtful; see the notes after them.", "values": {"magnetic_order": "ferromagnetic", "kind_of_order_is_decided_in_this_method": false, "net_moment_μB_per_formula_unit": 3.0, "magnetisation_T": 0.11, "site_moments_μB": {"Ce": 1.34}, "list_of_orders_from_another_structure_or_filling": [{"order": "spins opposed in half of the Ce–Ce pairs at 4.06 Å, none at 4.85 Å and none at 8.40 Å", "energy_meV_per_magnetic_atom": -25}, {"order": "spins opposed in half of the Ce–Ce pairs at 4.06 Å, none at 4.85 Å and all at 8.40 Å", "energy_meV_per_magnetic_atom": -25}, {"order": "spins opposed in half of the Ce–Ce pairs at 4.06 Å, all at 4.85 Å and none at 8.40 Å", "energy_meV_per_magnetic_atom": -25}, {"order": "spins opposed in half of the Ce–Ce pairs at 4.06 Å, all at 4.85 Å and all at 8.40 Å", "energy_meV_per_magnetic_atom": -25}, {"order": "parallel spins", "energy_meV_per_magnetic_atom": 0}, {"order": "spins opposed in all of the Ce–Ce pairs at 4.06 Å, none at 4.85 Å and all at 8.40 Å", "energy_meV_per_magnetic_atom": 21}]}, "structure": {"cell": {"a": 17.839, "b": 8.968, "c": 8, "beta": 103.08}, "sites": [["Rb", "4e", 0, 0.1773, 0.25], ["Ce", "8f", 0.2418, 0.0044, 0.871], ["Cl", "8f", 0.1216, 0.0009, 0.0603], ["Cl", "8f", 0.1754, 0.3143, 0.3397], ["Cl", "8f", 0.1764, 0.3174, 0.8353]], "relaxed_in": "r²SCAN+U (U = 1 eV on Ce)", "starting_structure": "a guess, made by putting other elements into another crystal's structure, and relaxing or resizing it with learned potentials"}, "ground_state": {"method": "r²SCAN+U", "program": "dft", "energy_above_hull_meV_per_atom": 0}, "notes_on_the_results": {"notes": ["By their coarse meshes of k-points, the list's energies can be several meV off.", "The lowest calculated mixture of competing phases rests on the fitted energy of Ce, with which that metal's compounds are usually off by 0.1 eV for each of its atoms, and seldom by over 0.3. Alloys and other metal-rich compounds of Ce are left out in r²SCAN+U, and one of them might lower the mixture.", "The magnetic order is undecided, since an order that lay near or below parallel spins in rougher runs has no final run on this structure. The values are for the lowest that has one.", "This is the lowest state found from 14 collinear starts. The list's distances and energies, per Ce, are from rougher runs with fewer k-points, on the structure to which parallel spins first relaxed. With the two compared states relaxed and with the full k-points, the best other state lies 1.7 meV per Ce higher. The list leaves out further states, from +0.2 up.", "Parallel spins gain 41 meV per Ce by a distortion that changes the crystal's symmetry, to which an opposed order led. Much of that gain may come from another filling of the f orbitals, and not from the atoms' moves.", "A distortion to a lower symmetry strains the crystal by up to 0.5% and shifts atoms by up to 0.06 Å, which is averaged out in the structure that is given. Before that averaging, half of Ce has 8 Cl at 2.88 to 3.08 Å and half has 8 Cl at 2.87 to 3.09 Å.", "Another order, which lay 0.2 meV per Ce above parallel spins in the rougher runs, has no final run on this state's structure. So their lead may be smaller.", "The list is from before parallel spins gained 41 meV per Ce, so its differences hold much of that gain, and aren't couplings of the spins.", "The electrons with a U may settle in several states, and this is the lowest that a search found in this cell. The orbitals with a U have less symmetry than the starting structure, and the atoms were free to follow. The moment on Ce is the spin alone, without the orbital moment, which opposes the spin and is usually larger."]}}